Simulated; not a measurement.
{"formula": "Ag2CdSnS4", "space_group": "Pm", "property": "orbital make-up of the electronic states", "method": {"name": "r²SCAN+rVV10, with Löwdin's projections of the states", "program": "our DFT code", "known_error": "In our tests on 61 crystals, our DFT code and VASP agreed within 0.05 eV on a centre and 1 point on a share nine times in ten, but another choice of orbitals often changes a share by 10 to 60% of itself, and typically moves a centre by 0.1 eV, or by 0.3 for an early metal's d and 0.7 for a metal's p."}, "notes": ["Our DFT code projects the states on free atoms' orbitals, made orthogonal by Löwdin's method, and our own script averages over energy, so counts and shares are approximate.", "A shell's centre is the mean energy of the middle 80% of its filled states, over all its element's atoms, and its marks are the means around their 10% and 90% points. Its count includes its share of the bonds, so a formally empty shell has one too.", "In our tests against measurement (in arXiv:1505.05245 and arXiv:2007.11150), r²SCAN put the d states of Zn and Cd 1.6 to 3.2 eV too high.", "Energies are from the Fermi level, and states are counted down to −12 eV, or −17 for Cd 4d, Sn 5s, Sn 5p and S 3p. A shell may have gaps between its marks, so its centre is a mean and needn't be a level. Weight in a distant band can pull a mark far out, and the centre too.", "Densities of states are of both spins, and are converged to about 5%, except beside narrow peaks and in dips. Those at the Fermi level are averaged over about 0.1 eV, so beside a steep edge they take in its tail.", "The rest of the states lies in shells that aren't named, such as most elements' outer s, or in no orbital, as between the atoms. Most metals' empty p shells aren't projected on, so their neighbours' counts and shares take in part of that weight.", "These states are calculated without spin–orbit coupling, which would split Sn 5p.", "The remaining notes are on the crystal's structure and ground state.", "r²SCAN+rVV10 puts Cu's and Ag's filled d levels too high, so such a compound's gap is typically 0.6 to 1.1 eV too narrow, and can close."], "caution": "The crystal's structure or ground state is in some doubt; see the notes after the results.", "values": {"filled_shells": {"Ag 4d": {"electrons_per_atom": 9.8, "centre_eV": -3.25, "lower_mark_eV": -4.5, "upper_mark_eV": -1.4}, "Cd 4d": {"electrons_per_atom": 10.0, "centre_eV": -8.06, "lower_mark_eV": -8.4, "upper_mark_eV": -7.4}, "Sn 5s": {"electrons_per_atom": 1.2, "centre_eV": -9.15, "lower_mark_eV": -14.5, "upper_mark_eV": -5.7}, "Sn 5p": {"electrons_per_atom": 1.9, "centre_eV": null, "lower_mark_eV": null, "upper_mark_eV": -2.4}, "S 3p": {"electrons_per_atom": 4.9, "centre_eV": -3.21, "lower_mark_eV": -5.9, "upper_mark_eV": -0.7}}, "states_at_the_fermi_level_per_eV_per_atom": 0.014, "mean_states_per_eV_per_atom_in_ranges_from_the_fermi_level": {"−1.5 to 0 eV": 0.62, "−0.3 to 0 eV": 0.14, "0 to 0.3 eV": 0.009, "0 to 1.5 eV": 0.11}, "shares_at_the_fermi_level_percent": {"S 3p": 69, "Ag 4d": 20, "Cd 4d": 3, "Sn 5p": 2, "Sn 5s": 2, "the rest": 4}, "states_at_the_fermi_level_per_eV_per_atom_of_its_element": {"Ag 4d": 0.011, "Cd 4d": 0.003, "Sn 5s": 0.002, "Sn 5p": 0.003, "S 3p": 0.02}}, "structure": {"cell": {"a": 6.756, "b": 3.995, "c": 7.219, "beta": 90.7}, "sites": [["Ag", "1a", 0, 0, 0], ["Ag", "1a", 0.491, 0, 0.6425], ["Cd", "1b", 0.031, 0.5, 0.5037], ["Sn", "1b", 0.5033, 0.5, 0.1746], ["S", "1a", 0.1285, 0, 0.6801], ["S", "1a", 0.626, 0, -0.0035], ["S", "1b", 0.1512, 0.5, 0.17], ["S", "1b", 0.6471, 0.5, 0.4773]], "relaxed_in": "r²SCAN+rVV10", "starting_structure": "a calculated one from the Materials Project"}, "ground_state": {"method": "r²SCAN+rVV10", "program": "our DFT code", "energy_above_hull_meV_per_atom": 74, "magnetic_order": "none"}, "notes_on_the_results": {"notes": ["Part of Sn 5p lies far down, among the s bands, which pull its lower mark down to −13.6 eV, and can pull its centre too, which comes out at −6.53 eV, so neither is given as a value.", "Within 1.5 eV of the Fermi level the density of states, per eV and atom and averaged over about 0.1 eV, is highest (1.11) at −0.70 eV. Within 1.5 eV of the Fermi level it is lowest (0.008) at +0.05 eV.", "The remaining notes are on the crystal's structure and ground state.", "Another structure of this formula, one from OQMD in space group Pc, lies 68 meV per atom below the crystal."]}, "run_times": {"this_property": ["Our DFT code, r²SCAN+rVV10 single point with density of states (8 atoms, 270 k-points, 1,530-point k-mesh for the density of states): 51 s on 16 vCPUs (AMD EPYC)."]}}